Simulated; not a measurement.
{"series": "Ru(CH3)F4* → RuF4* + CH3*, on the clean faces of conductors", "what_changes": "the face", "about": "These values are gathered from the members' own records, and the series may have further members that aren't given here. A pair of members is compared in the methods that have both. The methods disagree on it if two put it in opposite orders, each by more than any stated margin, and it's otherwise too close to tell if one is within that margin. Signs are counted likewise. A percentage is null where the mean size is within the margin. Agreement between methods doesn't show that they're right.", "quantities": [{"quantity": "the reaction's energy, in eV", "methods_and_checks": ["Plane-wave PAW DFT. rev-vdW-DF2 made the structures and vibrations, from starts that learned potentials proposed, and r²SCAN+rVV10, optB88-vdW and RPBE are single points on those structures. optB88-vdW is close kin to rev-vdW-DF2, so their agreement shows little, and RPBE has no dispersion, so it binds large fragments too weakly. A star marks what is adsorbed. Each fragment is alone in its cell on a clean face, where a film that grows is crowded and rough. Energies are electronic, with no zero-point energy unless they say so. Against 9 binding energies of H, O and small molecules on Ru, Rh and Ir, derived from measurements, the mean absolute error was 0.33 eV (29% of the mean size) in rev-vdW-DF2, 0.49 (43%) in r²SCAN+rVV10, 0.33 (29%) in optB88-vdW and 0.29 (25%) in RPBE. In rev-vdW-DF2, all of them were too strong. RPBE's error is mostly that of NH₃ and two alkanes, which it binds too weakly or not at all. In rev-vdW-DF2, 7 differences between them of over 0.2 eV (0.61 on average) were 25% off, and 100% had the right sign. So rev-vdW-DF2 missed our pass mark (0.2 eV and 25%, with differences under 50% off and 85% right in sign). Trends between faces are barely tested. No measured case had a halogen, a precursor or a large ligand, or was on Mo or a compound. In all 26 whole reactions that were checked against tabulated enthalpies (of metal halides, carbonyls and RuO₄), all four methods put the way from the gaseous precursor to the film too far uphill, by a mean 1.6 to 1.9 eV a molecule (47% to 57% of the mean size). Their spread doesn't show this error, and how it's shared among the steps is unknown."], "members": [{"member": "Ru(0001)", "rev-vdW-DF2": -0.42, "r²SCAN+rVV10": -0.51, "optB88-vdW": -0.45, "RPBE": -0.25}, {"member": "RuAl(100)", "rev-vdW-DF2": -0.28, "r²SCAN+rVV10": -0.22, "optB88-vdW": -0.32, "RPBE": -0.3}, {"member": "RuAl(110)", "note": "RuF4* has a moment, but r²SCAN+rVV10 would make the whole slab a magnet. So that method ran without spin, and its energy includes rev-vdW-DF2's change with spin, of -0.00 eV.", "rev-vdW-DF2": -0.46, "r²SCAN+rVV10": -0.46, "optB88-vdW": -0.36, "RPBE": -0.3}]}, {"quantity": "the barrier, as the rise from the reactants to the highest of them, the top and the products, in eV"}]}